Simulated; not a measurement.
{"property": "hyperfine couplings of a paramagnetic defect, as ESR and ENDOR would see them", "host": "hafnon, HfSiO₄", "formula": "HfSiO4", "defect": "B on a site of Si next to Y on a site of Hf", "symbol": "B_Si–Y_Hf", "charge": -1, "spin_S": "1/2", "method": "Every coupling is calculated by DFT, and not measured, in the plane-wave PAW program VASP 6.6.1 (a patched build), with the tensors as in Szász, Hornos, Marsman and Gali (Phys. Rev. B 88, 075202). Each is under its method's name: the screened hybrid HSE06; DD-PBE0, an unscreened hybrid with a share of 1/ε∞ = 0.269 of exact exchange (with ε∞ from r²SCAN in our DFT code); the meta-GGA r²SCAN; or the GGA PBEsol. With less exact exchange a trapped carrier tends to spread further. The cell has 180 sites, on r²SCAN's lattice from our DFT code, with the Γ point alone, a cutoff of 400 eV and the PAW files B, Hf_sv, O, Si_GW and Y_sv. The starting structure and the spin came from an earlier search over sites, shapes and spins, in r²SCAN and HSE06 in our DFT code. HSE06 relaxed it at that spin, aiming at forces under 0.05 eV/Å. Each method was then made self-consistent at that one structure and spin, from HSE06's orbitals. The contact term includes VASP's perturbative term for the core's polarisation at B and O, which VASP finds with a GGA's potential in every method. It leaves out the frozen core's polarisation at Hf, Si and Y. No quadrupole coupling is given for Hf, as the field gradient there depends too much on the PAW file or on spin–orbit coupling. The calculation is scalar-relativistic, with no spin–orbit coupling, and so has no g shift and no orbital term. It has no vibrations either. Nuclear spins, moments and abundances are from EasySpin's table, after Stone (IAEA INDC(NDS)-0658 and 0650).", "lab_check": "For nuclei other than transition-metal guests' own, the method passed its check against 73 measured couplings of 45 centres: HSE06's median error in a coupling's size was 7%, with 65 within 30%. DD-PBE0's was 7%, r²SCAN's 10% and PBEsol's 19%. HSE06's median error in 16 measured quadrupole couplings' sizes was 8%, and 58 of 71 centres had the point group of their source's model. Signs weren't checked, and many of the measured values were read from abstracts or from others' tables. Another 8 measured centres have no finished calculation.", "known_error": "In tests in HSE06 on a few centres, the largest coupling of the atom with the most spin changed by up to 7% in a cell twice as large (5 centres, in SiC, AlN, Si₃N₄ and HfO₂), by up to 3% with a higher cutoff and finer grids (9 centres), and by under 1% when relaxed further (10). In the first two of those tests, weaker couplings changed by up to 11% and 6%. All of those were at the Γ point. For five more centres in smaller cells of InGaZnO₄, In₂O₃ and ZnO, three of them at a mean-value point, the higher cutoff and finer grids changed none by over 4%. In narrower gaps the spin reaches further, and the errors are larger: for Se⁺ in Si, in PBEsol, 512 sites on a mesh changed the nearest Si's coupling by about 20%, and a weaker one by over a factor of two. Each PAW file was tested on a few small radicals or free ions, against all-electron X2C in PySCF in the same functional, with the coupling's operator by our own code. Each isotope below has VASP's error in a for the worst test with s-like spin, and for the worst with pure p or d spin, whose a comes from polarisation alone, where there was such a test. Those errors are percentages of the all-electron HSE06 value, and a positive one lies on the side away from zero. With p or d spin, much of r²SCAN's and PBEsol's difference from HSE06 in a is this error in the core's treatment, so b and the atoms' spins compare the functionals more fairly. The field gradients weren't tested in that way. Quadrupole couplings of B, Zn, Ga, Ge and In may be somewhat off. Searching 61 defects again, with three times the random moves, found a lower state at 7 of their 183 stable charges (4%).", "definitions": "Couplings are for H = S·A·I, with the state's whole spin S, and include the sign of the isotope's magnetic moment. The isotropic part a is the contact term. The axial part b is half of the dipolar principal value of largest size, so an axial tensor has a + 2b along its axis and a − b across it. At g = 2, 28.0 MHz splits a line by 1 mT. Vzz is the electric field gradient's principal value of largest size, and η is |Vxx − Vyy|/|Vzz|. In the methods other than HSE06, b and Vzz are from the principal values whose axes lie nearest to HSE06's. An atom's spin is the net spin, in electrons, of all the space that is nearer to it than to any other atom, so a vacancy's is shared among its neighbours. The parts by angular momentum are those within its PAW sphere, which misses much of a diffuse orbital and can take in some of a neighbour's. Places are in Å from the defect's middle. They and the axes are in the Cartesian frame of the primitive cell below. A small v is a vacancy.", "structure_in_HSE06": {"in_words": "One B lies on a 4-fold site of Si, with 4 O at 1.46 to 1.49 Å. One Y lies on an 8-fold site of Hf, with 8 O at 2.22 to 2.44 Å. Those two atoms are 3.72 Å apart.", "atoms_as_element_x_y_z_spin": ["B 1.67 0.00 0.81 -0.01", "Y -1.67 0.00 -0.81 0.01", "O 1.61 -1.14 1.72 0.00", "O 1.61 1.14 1.72 0.00", "O 0.72 0.00 -0.33 0.48", "O 2.76 0.00 -0.20 0.48", "O -1.69 -2.18 -1.23 0.00", "O -1.69 2.18 -1.23 0.00", "O -3.86 -0.01 -0.44 0.00", "O -1.68 1.25 1.16 0.00", "O -1.68 -1.26 1.16 0.00", "O -0.43 0.00 -2.80 0.00", "O -2.95 0.01 -2.82 0.00", "Hf 1.59 0.00 3.58 0.00"]}, "spin_on_all_atoms_by_element": {"HSE06": {"B": -0.01, "Hf": 0.0, "O": 1.0, "Si": 0.0, "Y": 0.01}, "DD-PBE0": {"B": -0.01, "Hf": 0.0, "O": 1.0, "Si": 0.0, "Y": 0.01}, "r²SCAN": {"B": -0.01, "Hf": 0.0, "O": 1.0, "Si": 0.0, "Y": 0.01}, "PBEsol": {"B": -0.01, "Hf": 0.01, "O": 0.99, "Si": 0.0, "Y": 0.01}}, "isotopes": {"¹¹B": {"I": "3/2", "γ/2π_MHz/T": 13.663, "Q_barn": 0.04059, "natural_abundance_percent": 80.1, "tests_on_radicals": {"with s-like spin": {"all_electron_a_in_HSE06_MHz": 375, "VASP's_error_percent": {"HSE06": 1, "r²SCAN": 2, "PBEsol": 4}}, "with pure p spin": {"all_electron_a_in_HSE06_MHz": -22.0, "VASP's_error_percent": {"HSE06": 99, "r²SCAN": -81, "PBEsol": 5}}, "VASP's_error_in_b_in_HSE06_percent": 2}}, "⁸⁹Y": {"I": "1/2", "γ/2π_MHz/T": -2.095, "natural_abundance_percent": 100.0, "tests_on_radicals": {"with pure d spin": "none", "with s-like spin": {"all_electron_a_in_HSE06_MHz": -782, "VASP's_error_percent": {"HSE06": 3, "r²SCAN": 4, "PBEsol": 3}}, "VASP's_error_in_b_in_HSE06_percent": 8}}, "¹⁷O": {"I": "5/2", "γ/2π_MHz/T": -5.774, "Q_barn": -0.0256, "natural_abundance_percent": 0.038, "tests_on_radicals": {"with s-like spin": {"all_electron_a_in_HSE06_MHz": -275, "VASP's_error_percent": {"HSE06": 3, "r²SCAN": 15, "PBEsol": 6}}, "with pure p spin": {"all_electron_a_in_HSE06_MHz": -58.8, "VASP's_error_percent": {"HSE06": 5, "r²SCAN": 69, "PBEsol": 19}}, "VASP's_error_in_b_in_HSE06_percent": 2}}, "¹⁷⁷Hf": {"I": "7/2", "γ/2π_MHz/T": 1.728, "Q_barn": 3.37, "natural_abundance_percent": 18.6, "tests_on_radicals": {"with pure d spin": "none", "with s-like spin": {"all_electron_a_in_HSE06_MHz": 511, "VASP's_error_percent": {"HSE06": 10, "r²SCAN": 10, "PBEsol": 12}}, "VASP's_error_in_b_in_HSE06_percent": -7}}, "²⁹Si": {"I": "1/2", "γ/2π_MHz/T": -8.465, "natural_abundance_percent": 4.6832, "tests_on_radicals": {"with s-like spin": {"all_electron_a_in_HSE06_MHz": -416, "VASP's_error_percent": {"HSE06": 1, "r²SCAN": -5, "PBEsol": 2}}, "with pure p spin": {"all_electron_a_in_HSE06_MHz": -145, "VASP's_error_percent": {"HSE06": 3, "r²SCAN": -15, "PBEsol": 8}}, "VASP's_error_in_b_in_HSE06_percent": -1}}}, "about_the_shells": "No symmetry was imposed on the runs. The approximate point group has those of the crystal's operations that keep the nearby atoms within 0.07 Å (0.2 Å in a flexible network, if its bonds match), and the main spins and their couplings within 15%, in HSE06 or on a mesh if one was run. Spins and tensors are averaged over it, since the supercell and its k-point often have less symmetry than the defect. Where they split like nuclei by more than that, the group found is too low. A shell is the nuclei of one element that lie about as far from the defect's middle and whose principal values match within about 5% of the largest, by symmetry or by chance. Its values are their mean, and its place, neighbours and axis are those of one of them. Only the defect's own atoms, those with the most spin and the most strongly coupled are given, and none that lies nearly as close to the defect's image in the next cell. The values are for one frozen structure, whose spin can be gathered on fewer atoms than ESR finds. A real centre that hops or tunnels between like distortions shows their average, and one on another of the host's sites may differ.", "approximate_point_group": "Cs", "shells": [{"nucleus": "¹¹B", "count": 1, "role": "the defect's own", "place_Å": "1.67 0.00 0.81", "from_the_nearest_atom_with_the_most_spin_Å": 1.48, "neighbours": "4 O at 1.46 to 1.49 Å", "spin_on_each_atom": {"HSE06": -0.014, "DD-PBE0": -0.014, "r²SCAN": -0.014, "PBEsol": -0.009}, "spin_in_its_sphere_in_HSE06": {"s": -0.004, "p": -0.01}, "isotropic_a_MHz": {"HSE06": -20.9, "DD-PBE0": -21.4, "r²SCAN": -21.6, "PBEsol": -15.3}, "core's_part_of_a_in_HSE06_MHz": 1.27, "axial_b_MHz": {"HSE06": -2.94, "DD-PBE0": -2.94, "r²SCAN": -2.77, "PBEsol": -2.77}, "principal_values_in_HSE06_MHz": [-26.8, -19.2, -16.7], "axis_of_b_in_HSE06": "0.00 1.00 0.00", "quadrupole_coupling_eQVzz/h_MHz": {"HSE06": 0.78, "DD-PBE0": 0.79, "r²SCAN": 0.77, "PBEsol": 0.65}, "η_in_HSE06": 0.02}, {"nucleus": "⁸⁹Y", "count": 1, "role": "the defect's own", "place_Å": "-1.67 0.00 -0.81", "from_the_nearest_atom_with_the_most_spin_Å": 2.44, "neighbours": "8 O at 2.22 to 2.44 Å", "spin_on_each_atom": {"HSE06": 0.011, "DD-PBE0": 0.011, "r²SCAN": 0.01, "PBEsol": 0.011}, "spin_in_its_sphere_in_HSE06": {"s": 0.002, "p": 0.012, "d": 0.007, "f": 0.002}, "isotropic_a_MHz": {"HSE06": -10.9, "DD-PBE0": -11.0, "r²SCAN": -11.3, "PBEsol": -8.98}, "axial_b_MHz": {"HSE06": -2.8, "DD-PBE0": -2.8, "r²SCAN": -3.18, "PBEsol": -3.13}, "principal_values_in_HSE06_MHz": [-16.5, -8.08, -8.07], "axis_of_b_in_HSE06": "0.98 0.00 0.18"}, {"nucleus": "¹⁷O", "count": 1, "place_Å": "2.76 0.00 -0.20", "from_the_nearest_atom_with_the_most_spin_Å": 2.04, "neighbours": "1 B at 1.49 Å and 2 Hf at 2.21 to 2.45 Å", "spin_on_each_atom": {"HSE06": 0.477, "DD-PBE0": 0.479, "r²SCAN": 0.464, "PBEsol": 0.436}, "spin_in_its_sphere_in_HSE06": {"s": 0.011, "p": 0.404}, "isotropic_a_MHz": {"HSE06": -63.2, "DD-PBE0": -64.1, "r²SCAN": -86.6, "PBEsol": -43.8}, "core's_part_of_a_in_HSE06_MHz": 65.5, "axial_b_MHz": {"HSE06": -77.4, "DD-PBE0": -77.8, "r²SCAN": -75.4, "PBEsol": -68.7}, "principal_values_in_HSE06_MHz": [-218, 14.4, 14.1], "axis_of_b_in_HSE06": "0.88 0.00 0.48", "quadrupole_coupling_eQVzz/h_MHz": {"HSE06": 9.06, "DD-PBE0": 9.08, "r²SCAN": 8.61, "PBEsol": 8.22}, "η_in_HSE06": 0.93}, {"nucleus": "¹⁷O", "count": 1, "role": "the one with the most spin in HSE06", "place_Å": "0.72 0.00 -0.33", "neighbours": "1 B at 1.48 Å, 1 Hf at 2.20 Å and 1 Y at 2.44 Å", "spin_on_each_atom": {"HSE06": 0.478, "DD-PBE0": 0.48, "r²SCAN": 0.462, "PBEsol": 0.433}, "spin_in_its_sphere_in_HSE06": {"s": 0.008, "p": 0.404}, "isotropic_a_MHz": {"HSE06": -38.2, "DD-PBE0": -38.7, "r²SCAN": -64.0, "PBEsol": -24.7}, "core's_part_of_a_in_HSE06_MHz": 65.9, "axial_b_MHz": {"HSE06": -77.8, "DD-PBE0": -78.4, "r²SCAN": -75.3, "PBEsol": -68.1}, "principal_values_in_HSE06_MHz": [-194, 39.6, 39.5], "axis_of_b_in_HSE06": "0.96 0.00 -0.26", "quadrupole_coupling_eQVzz/h_MHz": {"HSE06": 8.98, "DD-PBE0": 9.01, "r²SCAN": 8.51, "PBEsol": 8.06}, "η_in_HSE06": 0.9}, {"nucleus": "¹⁷⁷Hf", "count": 1, "place_Å": "1.58 0.00 -2.35", "from_the_nearest_atom_with_the_most_spin_Å": 2.2, "neighbours": "8 O at 2.06 to 2.45 Å", "spin_on_each_atom": {"HSE06": -0.007, "DD-PBE0": -0.007, "r²SCAN": -0.004, "PBEsol": 0.0}, "spin_in_its_sphere_in_HSE06": {"s": -0.001, "d": -0.006}, "isotropic_a_MHz": {"HSE06": -38.5, "DD-PBE0": -39.8, "r²SCAN": -30.1, "PBEsol": -21.6}, "axial_b_MHz": {"HSE06": 2.96, "DD-PBE0": 2.97, "r²SCAN": 2.8, "PBEsol": 3.09}, "principal_values_in_HSE06_MHz": [-43.4, -39.4, -32.6], "axis_of_b_in_HSE06": "0.97 0.00 -0.24"}, {"nucleus": "¹⁷⁷Hf", "count": 1, "place_Å": "4.88 -0.01 -0.81", "from_the_nearest_atom_with_the_most_spin_Å": 4.19, "neighbours": "8 O at 2.10 to 2.26 Å", "spin_on_each_atom": {"HSE06": 0.009, "DD-PBE0": 0.009, "r²SCAN": 0.008, "PBEsol": 0.009}, "spin_in_its_sphere_in_HSE06": {"s": 0.001, "p": 0.002, "d": 0.006}, "isotropic_a_MHz": {"HSE06": 26.1, "DD-PBE0": 26.6, "r²SCAN": 23.7, "PBEsol": 21.0}, "axial_b_MHz": {"HSE06": 4.67, "DD-PBE0": 4.66, "r²SCAN": 4.63, "PBEsol": 4.82}, "principal_values_in_HSE06_MHz": [35.4, 21.4, 21.4], "axis_of_b_in_HSE06": "0.97 0.00 -0.23"}, {"nucleus": "¹⁷O", "count": 2, "place_Å": "4.89 1.21 1.07", "from_the_nearest_atom_with_the_most_spin_Å": 4.56, "neighbours": "1 Si at 1.63 Å and 2 Hf at 2.12 to 2.24 Å", "spin_on_each_atom": {"HSE06": 0.013, "DD-PBE0": 0.012, "r²SCAN": 0.017, "PBEsol": 0.022}, "spin_in_its_sphere_in_HSE06": {"p": 0.011}, "isotropic_a_MHz": {"HSE06": -2.42, "DD-PBE0": -2.44, "r²SCAN": -3.44, "PBEsol": -1.99}, "core's_part_of_a_in_HSE06_MHz": 1.85, "axial_b_MHz": {"HSE06": -2.47, "DD-PBE0": -2.39, "r²SCAN": -3.14, "PBEsol": -3.65}, "principal_values_in_HSE06_MHz": [-7.35, 0.11, -0.03], "axis_of_b_in_HSE06": "0.90 0.29 0.33", "quadrupole_coupling_eQVzz/h_MHz": {"HSE06": -2.78, "DD-PBE0": -2.79, "r²SCAN": -2.58, "PBEsol": -2.47}, "η_in_HSE06": 0.93}, {"nucleus": "²⁹Si", "count": 1, "place_Å": "4.88 0.00 2.15", "from_the_nearest_atom_with_the_most_spin_Å": 4.84, "neighbours": "4 O at 1.62 to 1.63 Å", "spin_on_each_atom": {"HSE06": 0.0, "DD-PBE0": 0.0, "r²SCAN": 0.0, "PBEsol": 0.0}, "isotropic_a_MHz": {"HSE06": 1.03, "DD-PBE0": 0.95, "r²SCAN": 1.35, "PBEsol": 1.45}, "axial_b_MHz": {"HSE06": -0.33, "DD-PBE0": -0.33, "r²SCAN": -0.33, "PBEsol": -0.31}, "principal_values_in_HSE06_MHz": [1.39, 1.33, 0.39], "axis_of_b_in_HSE06": "0.69 0.00 0.73"}], "agreement_between_methods": {"about": "Each is against HSE06. The overlap is 1 − Σ|s − s′|/Σ(|s| + |s′|) over all atoms, and is 1 where their spins are the same. The counts and the mean are over the shells above that have a principal value of 5 MHz or more in HSE06, and the mean is of the changes' sizes, in the principal value whose axis lies nearest to that of HSE06's largest. DD-PBE0 has nearly HSE06's share of exact exchange in this host, so their agreement is little test.", "DD-PBE0": {"overlap_of_the_atoms'_spins": 1.0, "shells_with_the_same_sign_of_a": "7 of 7", "same_strongest_shell": true, "mean_change_in_the_largest_principal_value_percent": 2}, "r²SCAN": {"overlap_of_the_atoms'_spins": 0.97, "shells_with_the_same_sign_of_a": "7 of 7", "same_strongest_shell": true, "mean_change_in_the_largest_principal_value_percent": 13}, "PBEsol": {"overlap_of_the_atoms'_spins": 0.92, "shells_with_the_same_sign_of_a": "7 of 7", "same_strongest_shell": true, "mean_change_in_the_largest_principal_value_percent": 21}}, "host_crystal": {"space_group": "I4_1/amd", "primitive_cell_Å": ["3.2906 3.2906 2.9854", "-3.2906 -3.2906 2.9854", "3.2906 -3.2906 -2.9854"], "supercell_matrix": [[3, 1, 1], [-1, 0, 2], [-2, -3, -2]], "nearest_image_Å": 13.7}, "run_times": ["a rough start in PBEsol or PBEsol+U, an HSE06 relaxation, and the couplings in HSE06 and then in the three other methods, in VASP (180 atoms): 11,823 s on 16 vCPUs (Intel Xeon)."]}